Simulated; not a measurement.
{"formula": "HfTi2Sn", "space_group": "P4/mmm", "property": "magnetic ordering temperature, exchange couplings and magnons", "method": {"name": "r²SCAN linear response, with a classical Monte Carlo", "program": "The DFT code and UppASD 6.0.2"}, "notes": ["The spins are turned slightly, with all the electrons free to relax, and the energy is mapped on E = −Σ J e·e over pairs of unit vectors, so a positive J favours parallel spins.", "The Curie–Weiss temperature is much rougher than an ordering temperature, and can have the wrong sign where couplings compete.", "A coupling's neighbours are the number of such pairs that an atom of its first site has, on average.", "The values leave out spin–orbit coupling.", "The remaining notes are on the crystal's structure and ground state.", "r²SCAN can give a metal moments that are too large, or that the real one lacks, and can choose the wrong order."], "caution": "Some of these results are doubtful; see the notes after them.", "values": {"neel_temperature_K": 227, "mean_field_temperature_K": 298, "curie_weiss_temperature_K": -129, "model_keeps_the_order": true, "magnon_bandwidth_meV": 173, "fastest_magnon_speed_km_per_s": 53, "slowest_magnon_speed_km_per_s": 24, "mean_spins_with_what_they_induce_μB": {"Ti": 1.32}, "chief_couplings": [{"pair": "Ti–Ti", "distance_Å": 3.13, "neighbours": 4, "spins": "opposed", "J_meV": -8.9}, {"pair": "Ti–Ti", "distance_Å": 3.93, "neighbours": 2, "spins": "opposed", "J_meV": -5.7}, {"pair": "Ti–Ti", "distance_Å": 4.43, "neighbours": 2, "spins": "parallel", "J_meV": -8.1}, {"pair": "Ti–Ti", "distance_Å": 4.43, "neighbours": 2, "spins": "parallel", "J_meV": -0.1}, {"pair": "Ti–Ti", "distance_Å": 5.02, "neighbours": 8, "spins": "parallel", "J_meV": 2.3}, {"pair": "Ti–Ti", "distance_Å": 5.92, "neighbours": 8, "spins": "opposed", "J_meV": -3.4}, {"pair": "Ti–Ti", "distance_Å": 6.26, "neighbours": 4, "spins": "parallel", "J_meV": 4.9}]}, "structure": {"cell": {"a": 4.427, "c": 3.928}, "sites": [["Hf", "1a", 0, 0, 0], ["Ti", "2e", 0, 0.5, 0.5], ["Sn", "1c", 0.5, 0.5, 0]], "relaxed_in": "r²SCAN", "starting_structure": "a calculated one from the Alexandria database"}, "ground_state": {"method": "r²SCAN", "program": "dft", "energy_above_hull_meV_per_atom": 41, "magnetic_order": "antiferromagnetic"}, "notes_on_the_results": {"notes": ["In this calculation it is a metal.", "All of one atom's couplings add up to: Ti +77.0 meV. In such a sum each counts as positive where it favours this order. The model fades them out between 12 and 24 Å, and each sum is of the faded ones, though the chief couplings are given whole. In the model, parallel spins lie 55 meV per spin above this order, with the structure held.", "In the model this order is stable against every small turn, so no spiral, canting or other order lies lower.", "Couplings that oppose this order cancel 46% of those that favour it. The Monte Carlo's figure is sensitive to errors in that share.", "The magnons are from linear spin-wave theory without anisotropy. The higher magnons would be broadened by the electrons' spin flips.", "The response is on a k-mesh of 576 points, with a smearing of 0.1 eV.", "A metal's distant couplings converge slowly. In our test on 142 metals of up to 16 atoms, by the force theorem, a k-mesh 1.5 times as fine, with the couplings faded out by 36 Å, changed the mean-field temperature by a median 1%. It changed those stiffnesses and magnon speeds that we would give as values by a median 3%, and one in ten by over 14%, and it reversed the order's stability against small turns in 9 of the metals.", "The remaining notes are on the crystal's structure and ground state.", "Another structure of this formula, one from Alexandria in space group Cmcm, lies 30 meV per atom below the crystal."]}, "run_times": {"this_property": ["r²SCAN single point (8 atoms, 100 k-points, spin-polarised, light settings): 5 s on 4 vCPUs (AMD EPYC).", "r²SCAN single point with exchange couplings (8 atoms, 576 k-points, spin-polarised): 16 min on 8 vCPUs (Intel Xeon).", "UppASD, classical Heisenberg Monte Carlo temperature scan with the model's ground state and spin waves (4 spins and 2,984 couplings per cell, supercells of some thousands of spins): 6.6 min on 4 vCPUs (AMD EPYC).", "Together these used 2.6 vCPU-hours."]}}